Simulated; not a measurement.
{"material": "amorphous Zn₀.₆Ho₀.₄O₁.₂ on monolayer MoSe₂", "family": "amorphous insulators on monolayer channels", "design": {"channel": "MoSe2", "host": "Zn", "guest": "Ho", "share": 0.4, "nitrogen": 0}, "what": "one periodic stack of amorphous Zn₀.₆Ho₀.₄O₁.₂ and monolayer MoSe₂, with two interfaces", "formula": "Ho26Mo12Zn39H8O82Se24", "method": "A stack is periodic, with one perfect trigonal prismatic sheet of 12 formula units between the two faces of a film of the insulator. The film was melted and quenched alone by the learned potential PET-MAD, with every mass set to 25 u, and four hydrogens on each face, which extra anions balance (two H₂O in an oxide). Restraints kept it within 21 Å, the anions apart, and each hydrogen on an anion near its face. That potential, with D3's dispersion, laid the sheet on the film and set the stack's height. Then r²SCAN+rVV10 relaxed its atoms for up to about eight steps at Γ, and r²SCAN at one other k-point lined up the sheet and the film's middle by the potentials at their atoms. The insulator's edges are medians over 6 cells of the glass alone, which PET-MAD quenched and r²SCAN relaxed. They are from PBE0 with 1/ε∞ of exact exchange, in one snapshot of PET-MAD's zero-point and 300 K vibrations. The sheet is cut from the 2H crystal, as r²SCAN+rVV10 relaxes that. Its edges are the free sheet's in HSE06, each moved as spin–orbit coupling moves r²SCAN's. The code is our DFT code, but for the crystal, the spin–orbit shifts and the glass's ε∞, which are VASP's.", "check_against_measurements": {"summary": "This method failed its check, against 20 barriers for holes by photoemission on MoS₂ and WS₂ of one or more layers. A change of insulator was 1.31 eV off (root mean square), where 0.5 was allowed and predicting no change gives 1.28. The values were 1.0 eV off, and the worst, one each of TiO₂ and ZnO, 2.5 eV. Three changes of channel on silica were 0.95 eV off, against 0.57. Six conduction edges by internal photoemission were from 0.4 eV too low to 1.4 eV too high. These figures are from before hydrogen was tethered to the anions in the melt. The channel's gap, which the barrier for electrons subtracts, is unchecked, as are the density, the permittivity and the bonds.", "properties": {}}, "known_limit": "Where our DFT code holds a lanthanide's 4f shell in the core, it uses pslibrary's PAW files with an added f projector. That projector was set by agreement with VASP, so a repeat in VASP isn't wholly independent.", "caveats": ["The barriers rest on the dipoles of the film's faces, which the potential and the assumed amount of hydrogen set, and the standard errors leave that out. The potential feels no long-range field, and nothing keeps a film unpolarised. So a stack's barriers are for the film's middle, between faces whose own can differ by 2 eV. An insulator that is grown on a sheet may meet it quite differently, and its screening of the sheet's gap isn't included.", "A stack has a gap if r²SCAN gives it over 0.3 eV at its one k-point. The others are averaged in, and the mean is unsound if they are the majority.", "The learned potential treated Ho as Y. DFT has Ho with its 4f shell in the core, so the edges leave out any 4f levels.", "By our own rule, a cell is partly crystallised if its cations' strongest Bragg peak is over half a perfect crystal's. Glassy ones have 0.15 to 0.4 of it, and some lie between.", "The hybrid's gaps of these glasses can miss those of real films by about 2 eV either way. Silica's is 9.9 eV against a measured 8.9 (Afanas'ev and Stesmans, 2000).", "The quick quench leaves defects in some films, such as molecules of water, or silicon with under four anions."], "this_stack": {"electron_barrier_ev": 1.317, "hole_barrier_ev": 1.034, "r2scan_gap_at_one_k_point_ev": 1.595}, "mean_of_all_stacks": {"electron_barrier_ev": 1.346, "hole_barrier_ev": 1.004, "percent_with_a_gap": 100.0}, "partly_crystallised": false, "strongest_bragg_peak_of_the_cations": 0.233, "closest_pair_across_without_hydrogen": {"atoms": "Se–Zn", "angstrom": 2.9}, "hydrogens_on_no_anion": 0, "oxygens_with_two_or_more_hydrogens": 0, "quench_ps": 15.0, "structure_from_learned_potential": {"lattice_angstrom": [[11.46, 0.0, 0.0], [-5.73, 9.924, 0.0], [0.0, 0.0, 26.063]], "sites_fractional": [["Mo", 0.1872, 0.6671, 0.0549], ["Se", 0.8532, 0.3344, 0.9912], ["Se", 0.8528, 0.3346, 0.1185], ["Mo", 0.3544, 0.0002, 0.0553], ["Se", 0.02, 0.6684, 0.9917], ["Se", 0.0202, 0.6667, 0.1176], ["Mo", 0.188, 0.1665, 0.0569], ["Se", 0.8553, 0.8345, 0.9931], ["Se", 0.8541, 0.835, 0.1196], ["Mo", 0.3514, 0.4988, 0.0559], ["Se", 0.0228, 0.1682, 0.9935], ["Se", 0.0194, 0.1676, 0.1197], ["Mo", 0.518, 0.8334, 0.0553], ["Se", 0.1865, 0.4995, 0.9915], ["Se", 0.1853, 0.5004, 0.1193], ["Mo", 0.5204, 0.334, 0.056], ["Se", 0.1871, 0.0004, 0.9926], ["Se", 0.1896, 0.0005, 0.1195], ["Mo", 0.6865, 0.6672, 0.0561], ["Se", 0.3524, 0.3308, 0.9934], ["Se", 0.3541, 0.3342, 0.12], ["Mo", 0.8538, 0.0006, 0.0557], ["Se", 0.5187, 0.6659, 0.9928], ["Se", 0.5172, 0.6671, 0.1184], ["Mo", 0.6864, 0.1683, 0.0548], ["Se", 0.3532, 0.8338, 0.9912], ["Se", 0.3525, 0.8331, 0.1191], ["Mo", 0.8525, 0.5005, 0.0548], ["Se", 0.5197, 0.1678, 0.9916], ["Se", 0.5207, 0.167, 0.119], ["Mo", 0.0215, 0.8347, 0.0561], ["Se", 0.6852, 0.5011, 0.992], ["Se", 0.6872, 0.5007, 0.1191], ["Mo", 0.0197, 0.3349, 0.0555], ["Se", 0.6864, 0.9993, 0.992], ["Se", 0.6865, 0.0016, 0.118], ["Zn", 0.9259, 0.8364, 0.7663], ["O", 0.8696, 0.1402, 0.8865], ["Zn", 0.6969, 0.7136, 0.4226], ["Ho", 0.1467, 0.5934, 0.3021], ["O", 0.0478, 0.6184, 0.5158], ["Ho", 0.8005, 0.4269, 0.6289], ["O", 0.1709, 0.8033, 0.3094], ["O", 0.6419, 0.4491, 0.5937], ["Zn", 0.9047, 0.0413, 0.3693], ["Ho", 0.0521, 0.8127, 0.6349], ["O", 0.0706, 0.0561, 0.3922], ["Zn", 0.5409, 0.3613, 0.5002], ["O", 0.6975, 0.7937, 0.4898], ["Zn", 0.0566, 0.1927, 0.8898], ["O", 0.6311, 0.251, 0.3521], ["O", 0.857, 0.6362, 0.7528], ["Ho", 0.7711, 0.4045, 0.41], ["O", 0.7935, 0.3001, 0.5632], ["O", 0.2702, 0.4747, 0.7222], ["Ho", 0.1275, 0.549, 0.6761], ["O", 0.1042, 0.8533, 0.8013], ["O", 0.3684, 0.1777, 0.6765], ["O", 0.428, 0.1122, 0.2542], ["Ho", 0.3528, 0.5453, 0.5697], ["O", 0.2067, 0.2384, 0.2384], ["Zn", 0.0577, 0.3143, 0.4838], ["O", 0.2456, 0.6497, 0.8236], ["O", 0.475, 0.9918, 0.6543], ["O", 0.8666, 0.1874, 0.385], ["Ho", 0.1798, 0.6713, 0.4462], ["O", 0.0801, 0.3685, 0.3153], ["O", 0.4744, 0.4838, 0.5152], ["O", 0.5013, 0.6111, 0.4089], ["O", 0.7076, 0.5586, 0.3817], ["O", 0.6629, 0.2129, 0.458], ["Zn", 0.4029, 0.9913, 0.5899], ["Ho", 0.8516, 0.2511, 0.7288], ["Ho", 0.4873, 0.0763, 0.4055], ["O", 0.1776, 0.7685, 0.7031], ["O", 0.993, 0.6924, 0.4136], ["Zn", 0.0423, 0.6682, 0.7648], ["Ho", 0.2722, 0.0366, 0.5067], ["Zn", 0.37, 0.8387, 0.7014], ["O", 0.7531, 0.0614, 0.6737], ["O", 0.1311, 0.1009, 0.5169], ["O", 0.0265, 0.4884, 0.7527], ["O", 0.658, 0.6795, 0.2233], ["Zn", 0.5372, 0.827, 0.496], ["Zn", 0.9252, 0.6785, 0.4824], ["O", 0.8901, 0.1477, 0.4978], ["Zn", 0.8765, 0.6214, 0.3433], ["Zn", 0.2527, 0.3923, 0.2776], ["O", 0.6945, 0.3089, 0.6995], ["O", 0.9226, 0.7885, 0.3129], ["O", 0.7658, 0.3199, 0.8055], ["O", 0.6966, 0.7535, 0.8875], ["O", 0.5528, 0.6848, 0.3105], ["Zn", 0.5663, 0.1134, 0.8043], ["O", 0.5196, 0.4891, 0.8028], ["O", 0.1235, 0.3667, 0.5527], ["O", 0.2156, 0.8862, 0.574], ["O", 0.9153, 0.784, 0.5344], ["O", 0.4139, 0.9511, 0.7662], ["Zn", 0.4672, 0.3159, 0.6169], ["Ho", 0.6003, 0.8983, 0.6187], ["O", 0.7449, 0.8645, 0.3733], ["Ho", 0.2745, 0.2319, 0.3962], ["Ho", 0.3445, 0.294, 0.8337], ["O", 0.9489, 0.354, 0.6541], ["O", 0.2597, 0.9041, 0.442], ["Ho", 0.7608, 0.8284, 0.2895], ["Zn", 0.6232, 0.1649, 0.5303], ["Ho", 0.6565, 0.4215, 0.7673], ["O", 0.0011, 0.1807, 0.7233], ["O", 0.2659, 0.6568, 0.3739], ["Zn", 0.5267, 0.1617, 0.6829], ["O", 0.2764, 0.6557, 0.6145], ["Zn", 0.8941, 0.4352, 0.5116], ["Ho", 0.7359, 0.9399, 0.8457], ["O", 0.7516, 0.4873, 0.4874], ["Zn", 0.2728, 0.1158, 0.2308], ["Ho", 0.2171, 0.2626, 0.6895], ["Zn", 0.0585, 0.3647, 0.3891], ["Zn", 0.829, 0.2496, 0.8508], ["O", 0.912, 0.4725, 0.3366], ["O", 0.8152, 0.9827, 0.5871], ["O", 0.504, 0.7866, 0.6967], ["Ho", 0.6933, 0.6472, 0.5586], ["O", 0.4787, 0.2201, 0.8005], ["O", 0.0614, 0.9419, 0.7007], ["Zn", 0.4811, 0.6658, 0.2406], ["O", 0.4944, 0.9581, 0.3297], ["Zn", 0.0996, 0.9681, 0.8509], ["Zn", 0.6583, 0.9273, 0.7332], ["O", 0.5413, 0.9681, 0.5477], ["O", 0.3192, 0.0791, 0.3559], ["O", 0.1843, 0.1302, 0.8857], ["Zn", 0.1653, 0.4669, 0.7881], ["O", 0.3291, 0.3653, 0.6148], ["Zn", 0.375, 0.5164, 0.4599], ["O", 0.0676, 0.1527, 0.6271], ["Zn", 0.0417, 0.7974, 0.2543], ["O", 0.9363, 0.9698, 0.8207], ["Ho", 0.8501, 0.2612, 0.31], ["O", 0.878, 0.0598, 0.2899], ["Zn", 0.751, 0.1015, 0.4459], ["Ho", 0.2563, 0.0077, 0.7443], ["Zn", 0.4809, 0.2429, 0.314], ["O", 0.2255, 0.1743, 0.7679], ["Ho", 0.4944, 0.7812, 0.3705], ["O", 0.0872, 0.9689, 0.2306], ["Ho", 0.9238, 0.2154, 0.5902], ["O", 0.3914, 0.4685, 0.8906], ["O", 0.3968, 0.355, 0.3281], ["O", 0.4576, 0.1737, 0.5564], ["O", 0.5435, 0.9781, 0.8643], ["Zn", 0.3363, 0.9593, 0.3025], ["Ho", 0.9007, 0.9623, 0.5158], ["O", 0.7618, 0.8277, 0.7309], ["O", 0.9885, 0.4323, 0.4451], ["O", 0.1367, 0.3177, 0.8305], ["O", 0.2956, 0.5688, 0.2552], ["O", 0.8412, 0.7628, 0.6333], ["Ho", 0.1099, 0.8908, 0.3748], ["O", 0.5425, 0.7593, 0.8072], ["Zn", 0.0458, 0.1463, 0.7884], ["Zn", 0.5652, 0.0271, 0.2618], ["Ho", 0.9009, 0.984, 0.6693], ["Zn", 0.7584, 0.6665, 0.6931], ["Zn", 0.5328, 0.6188, 0.8548], ["O", 0.717, 0.0675, 0.7839], ["Zn", 0.033, 0.0965, 0.2543], ["O", 0.019, 0.6222, 0.2392], ["O", 0.5801, 0.8754, 0.2352], ["O", 0.2025, 0.363, 0.4327], ["Zn", 0.5393, 0.5303, 0.3485], ["O", 0.9966, 0.6058, 0.6277], ["Ho", 0.4925, 0.6097, 0.7374], ["O", 0.41, 0.2134, 0.452], ["O", 0.5545, 0.7017, 0.5909], ["Zn", 0.1652, 0.6868, 0.5709], ["O", 0.3483, 0.6622, 0.4943], ["O", 0.5905, 0.5091, 0.703], ["O", 0.567, 0.9398, 0.4339], ["Zn", 0.4132, 0.8218, 0.8148], ["Zn", 0.1906, 0.2353, 0.5687], ["O", 0.7205, 0.1918, 0.2399], ["H", 0.9924, 0.5886, 0.205], ["H", 0.6203, 0.9002, 0.2015], ["H", 0.6892, 0.2399, 0.2191], ["H", 0.6717, 0.6357, 0.1945], ["H", 0.3331, 0.4816, 0.9133], ["H", 0.7346, 0.7238, 0.9137], ["H", 0.5082, 0.9863, 0.8967], ["H", 0.2173, 0.635, 0.859]]}, "structure_after_r2scan": {"lattice_angstrom": [[11.46, 0.0, 0.0], [-5.73, 9.924, 0.0], [0.0, 0.0, 26.063]], "sites_fractional": [["Mo", 0.2011, 0.6061, 0.0553], ["Se", 0.866, 0.2743, 0.9914], ["Se", 0.8664, 0.2731, 0.1195], ["Mo", 0.3664, 0.9391, 0.0556], ["Se", 0.0334, 0.6065, 0.9918], ["Se", 0.0339, 0.6055, 0.118], ["Mo", 0.2004, 0.1057, 0.0564], ["Se", 0.8671, 0.7726, 0.9925], ["Se", 0.8679, 0.774, 0.1199], ["Mo", 0.3648, 0.4372, 0.0564], ["Se", 0.0346, 0.1068, 0.9926], ["Se", 0.0324, 0.1071, 0.1195], ["Mo", 0.5329, 0.7726, 0.0559], ["Se", 0.2002, 0.4389, 0.9917], ["Se", 0.1985, 0.4392, 0.1199], ["Mo", 0.5324, 0.2728, 0.0563], ["Se", 0.2005, 0.9406, 0.9917], ["Se", 0.2008, 0.9389, 0.1201], ["Mo", 0.6995, 0.6064, 0.0564], ["Se", 0.3659, 0.2718, 0.9922], ["Se", 0.3659, 0.2712, 0.1207], ["Mo", 0.8664, 0.9395, 0.0557], ["Se", 0.5313, 0.6041, 0.9929], ["Se", 0.5308, 0.6047, 0.1196], ["Mo", 0.7005, 0.107, 0.0552], ["Se", 0.3675, 0.7732, 0.9915], ["Se", 0.3662, 0.7724, 0.1197], ["Mo", 0.8655, 0.4391, 0.0556], ["Se", 0.5329, 0.1071, 0.992], ["Se", 0.5335, 0.1055, 0.1196], ["Mo", 0.0344, 0.774, 0.0557], ["Se", 0.6983, 0.4396, 0.9921], ["Se", 0.6999, 0.4395, 0.12], ["Mo", 0.0325, 0.2738, 0.0554], ["Se", 0.6994, 0.9391, 0.9916], ["Se", 0.7005, 0.9405, 0.1188], ["Zn", 0.9016, 0.8052, 0.7815], ["O", 0.8763, 0.1319, 0.891], ["Zn", 0.6877, 0.7426, 0.4246], ["Ho", 0.1425, 0.6298, 0.303], ["O", 0.0377, 0.6504, 0.5277], ["Ho", 0.7465, 0.4089, 0.6361], ["O", 0.1708, 0.8382, 0.3114], ["O", 0.6136, 0.4454, 0.5838], ["Zn", 0.9096, 0.0867, 0.3759], ["Ho", 0.0127, 0.7949, 0.6015], ["O", 0.0715, 0.0897, 0.3948], ["Zn", 0.5315, 0.3799, 0.5094], ["O", 0.6804, 0.8088, 0.4928], ["Zn", 0.0609, 0.1782, 0.8847], ["O", 0.6161, 0.2835, 0.3564], ["O", 0.8691, 0.6251, 0.762], ["Ho", 0.7663, 0.4223, 0.4122], ["O", 0.7802, 0.3159, 0.5638], ["O", 0.3027, 0.4445, 0.7302], ["Ho", 0.0749, 0.5498, 0.669], ["O", 0.1004, 0.8529, 0.7937], ["O", 0.3713, 0.1719, 0.6754], ["O", 0.4326, 0.1561, 0.2557], ["Ho", 0.3374, 0.5387, 0.5763], ["O", 0.2115, 0.285, 0.2382], ["Zn", 0.0428, 0.3418, 0.4847], ["O", 0.2396, 0.6636, 0.8087], ["O", 0.4536, 0.9683, 0.6536], ["O", 0.8587, 0.2255, 0.3867], ["Ho", 0.1615, 0.7011, 0.4492], ["O", 0.0882, 0.4093, 0.3169], ["O", 0.4559, 0.5026, 0.516], ["O", 0.4896, 0.6463, 0.4122], ["O", 0.7038, 0.5904, 0.3853], ["O", 0.6526, 0.2322, 0.4577], ["Zn", 0.4003, 0.0121, 0.5931], ["Ho", 0.8473, 0.2394, 0.7281], ["Ho", 0.4776, 0.1047, 0.4063], ["O", 0.1786, 0.752, 0.7081], ["O", 0.9918, 0.727, 0.4144], ["Zn", 0.0605, 0.6598, 0.7712], ["Ho", 0.2685, 0.0571, 0.5064], ["Zn", 0.3531, 0.7903, 0.6872], ["O", 0.7475, 0.0502, 0.6756], ["O", 0.1142, 0.1011, 0.5186], ["O", 0.0288, 0.469, 0.7464], ["O", 0.6697, 0.7502, 0.2218], ["Zn", 0.5274, 0.8516, 0.4977], ["Zn", 0.9031, 0.6932, 0.4793], ["O", 0.8805, 0.1669, 0.4958], ["Zn", 0.8716, 0.6506, 0.3467], ["Zn", 0.2631, 0.4352, 0.2828], ["O", 0.6763, 0.2819, 0.706], ["O", 0.9193, 0.8186, 0.3137], ["O", 0.7728, 0.3079, 0.8052], ["O", 0.6857, 0.7431, 0.8884], ["O", 0.5591, 0.7243, 0.3155], ["Zn", 0.5623, 0.1231, 0.8097], ["O", 0.5394, 0.5003, 0.7961], ["O", 0.112, 0.3784, 0.5539], ["O", 0.2245, 0.8961, 0.5641], ["O", 0.9008, 0.8014, 0.5323], ["O", 0.4253, 0.9825, 0.7599], ["Zn", 0.4518, 0.3025, 0.6181], ["Ho", 0.5999, 0.9079, 0.6196], ["O", 0.7527, 0.9058, 0.3795], ["Ho", 0.272, 0.2644, 0.401], ["Ho", 0.3456, 0.3001, 0.8211], ["O", 0.9105, 0.3485, 0.6524], ["O", 0.2544, 0.9319, 0.4392], ["Ho", 0.7663, 0.8736, 0.2967], ["Zn", 0.6179, 0.1789, 0.5298], ["Ho", 0.6724, 0.4194, 0.7694], ["O", 0.0001, 0.1698, 0.7208], ["O", 0.2467, 0.6755, 0.3785], ["Zn", 0.509, 0.1202, 0.7002], ["O", 0.2553, 0.6507, 0.62], ["Zn", 0.8863, 0.4685, 0.5208], ["Ho", 0.7346, 0.9358, 0.8491], ["O", 0.748, 0.5089, 0.4867], ["Zn", 0.2825, 0.1665, 0.2301], ["Ho", 0.2108, 0.2455, 0.689], ["Zn", 0.0762, 0.4265, 0.3908], ["Zn", 0.8384, 0.2325, 0.8473], ["O", 0.9135, 0.5038, 0.3386], ["O", 0.811, 0.9949, 0.5842], ["O", 0.5108, 0.7783, 0.6963], ["Ho", 0.6746, 0.6607, 0.5594], ["O", 0.4993, 0.2481, 0.8112], ["O", 0.0767, 0.9415, 0.6667], ["Zn", 0.4887, 0.7201, 0.2461], ["O", 0.4822, 0.9875, 0.332], ["Zn", 0.1336, 0.9914, 0.8384], ["Zn", 0.6684, 0.9149, 0.7353], ["O", 0.5462, 0.9871, 0.5499], ["O", 0.312, 0.1144, 0.3567], ["O", 0.2058, 0.1412, 0.8807], ["Zn", 0.1719, 0.4535, 0.7777], ["O", 0.3188, 0.3612, 0.6155], ["Zn", 0.3641, 0.5482, 0.4638], ["O", 0.0524, 0.1719, 0.627], ["Zn", 0.044, 0.8375, 0.2557], ["O", 0.9338, 0.96, 0.8266], ["Ho", 0.8676, 0.2967, 0.3111], ["O", 0.8889, 0.102, 0.2937], ["Zn", 0.738, 0.1204, 0.445], ["Ho", 0.2258, 0.968, 0.7249], ["Zn", 0.4725, 0.2794, 0.3175], ["O", 0.211, 0.1369, 0.7652], ["Ho", 0.4743, 0.8061, 0.3718], ["O", 0.0999, 0.0126, 0.2318], ["Ho", 0.9091, 0.2244, 0.5898], ["O", 0.3842, 0.4636, 0.8816], ["O", 0.3879, 0.3921, 0.3318], ["O", 0.4482, 0.18, 0.5559], ["O", 0.5481, 0.982, 0.8607], ["Zn", 0.3307, 0.9996, 0.3017], ["Ho", 0.8854, 0.9804, 0.5118], ["O", 0.7786, 0.8181, 0.7302], ["O", 0.9884, 0.4701, 0.4482], ["O", 0.1236, 0.3033, 0.8251], ["O", 0.304, 0.6159, 0.2617], ["O", 0.8141, 0.7658, 0.627], ["Ho", 0.1083, 0.9249, 0.3757], ["O", 0.5486, 0.765, 0.8024], ["Zn", 0.0318, 0.1262, 0.7857], ["Zn", 0.5694, 0.0749, 0.2683], ["Ho", 0.9021, 0.9793, 0.6636], ["Zn", 0.8078, 0.6721, 0.6912], ["Zn", 0.5286, 0.6178, 0.8476], ["O", 0.7389, 0.0607, 0.7855], ["Zn", 0.0427, 0.1366, 0.2571], ["O", 0.022, 0.6635, 0.2391], ["O", 0.5924, 0.9273, 0.2422], ["O", 0.1961, 0.3926, 0.4351], ["Zn", 0.5357, 0.5643, 0.3532], ["O", 0.9278, 0.6025, 0.6423], ["Ho", 0.5215, 0.6014, 0.7279], ["O", 0.4019, 0.2373, 0.4549], ["O", 0.5342, 0.7053, 0.5931], ["Zn", 0.2223, 0.7232, 0.5589], ["O", 0.326, 0.6903, 0.5019], ["O", 0.6335, 0.5043, 0.6953], ["O", 0.5508, 0.9593, 0.4339], ["Zn", 0.4229, 0.832, 0.7967], ["Zn", 0.1714, 0.2388, 0.5689], ["O", 0.7268, 0.2359, 0.2449], ["H", 0.9947, 0.6271, 0.2052], ["H", 0.6396, 0.9505, 0.2098], ["H", 0.6938, 0.2895, 0.2289], ["H", 0.6754, 0.672, 0.2126], ["H", 0.3078, 0.465, 0.896], ["H", 0.7376, 0.7098, 0.9053], ["H", 0.5008, 0.9803, 0.8917], ["H", 0.2283, 0.6536, 0.8455]]}, "definitions": "The barrier for holes is the channel's valence edge less the insulator's, and that for electrons is the insulator's conduction edge less the channel's. By our own rule, the glass's valence edge passes over one filled level for every 20 anions, which in oxides usually puts it 0.2 to 0.7 eV under the highest, and with nitrogen can put it further. Its conduction edge passes over up to as many empty levels that are spread over fewer than ten atoms.", "run_times": ["r²SCAN and HSE06 on the channel in our DFT code, 2 runs (3 to 12 atoms): 10 to 58 s each on 16 vCPUs (AMD EPYC).", "melt, quench and vibrations of the glass with PET-MAD, 6 runs (121 atoms): 2,553 to 4,402 s each on 4 vCPUs (AMD EPYC).", "r²SCAN relaxation of the glass in our DFT code, 6 runs (121 atoms): 184 to 1,174 s each on 16 vCPUs (AMD EPYC, Intel Xeon).", "levels of the glass in our DFT code, once with HSE06 and twice with dielectric-dependent PBE0, 6 runs (121 atoms): 358 to 782 s each on 16 vCPUs (AMD EPYC, Intel Xeon).", "melt and quench of the film with PET-MAD, 16 runs (155 atoms): 1,091 to 3,408 s each on 4 vCPUs (AMD EPYC, Intel Xeon).", "relaxation of the sheet on the film with PET-MAD and D3, 16 runs (191 atoms): 357 to 1,257 s each on 4 vCPUs (AMD EPYC).", "r²SCAN+rVV10 relaxation of the stack in our DFT code, 15 runs (191 atoms): 108 to 207 s each on 16 vCPUs (AMD EPYC, Intel Xeon).", "r²SCAN+rVV10 relaxation of the stack in our DFT code, with no result as it stopped with an error, 2 runs: 289 to 311 s each on 16 vCPUs (AMD EPYC)."]}